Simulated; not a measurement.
{"formula": "SnF4", "space_group": "I4/mmm", "property": "point defect", "of": {"defect": "Ga on Sn's site"}, "method": {"name": "DD-RSH-CAM supercell at one k-point, with the atoms held where r²SCAN+rVV10 left them after a search in PBEsol, and corrected for its size", "program": "VASP 6.6.1, with our DFT code for the band gap and the permittivities, and pydefect 0.10.1 for the correction", "known_error": "Four deep acceptors' levels were 0.4 to 1.2 eV deeper than measured."}, "notes": ["Charges from +1 to −1 were calculated, in a supercell of 80 atoms whose images lie 11.2 Å apart. There, at one mean-value k-point, away from Γ, VASP relaxed nine defect structures with PBEsol, and then, with r²SCAN+rVV10, the best at each charge that the defect held. A relaxation stops, often at its first step in the second functional, once it is predicted to gain under 4 meV more in the first or 8 meV in the second, and that gain is counted. One that runs out of steps may have up to 50 meV left. The size correction (after Kumagai and Oba) uses a static permittivity of 4.0 to 10.5 by axis.", "VASP then ran DD-RSH-CAM on four of the defect's structures and on the perfect cell, with the atoms held. Those are the states that were stable in r²SCAN or might become so, and the hybrid hasn't tested any other charge. The valence-band top is the perfect cell's highest level, moved by r²SCAN's step from its k-point to the true top, and the gap of 9.5 eV is DD-RSH-CAM's by our DFT code. These values leave out spin–orbit coupling, which hardly changes the ground state's gap. DD-RSH-CAM's share of exact exchange falls from 100% at short range to 42% at long range, which is the inverse of the crystal's electronic permittivity, and is half way between at 0.3 Å.", "This Ga has no valence electron left to give once the defect's charge is −1, so at +1 the further holes are on the host's atoms. Only the nearest neighbours are listed, so longer bonds may be left out.", "The remaining notes are on the crystal's structure and ground state.", "The gap of a halide in r²SCAN+rVV10 is typically 25 to 35% too narrow, by our tests."], "caution": "Some of these results are doubtful; see the notes after them.", "structure": {"cell": {"a": 4.062, "c": 7.67}, "sites": [["Sn", "2a", 0, 0, 0], ["F", "4c", 0, 0.5, 0], ["F", "4e", 0, 0, 0.2462]], "relaxed_in": "r²SCAN+rVV10", "starting_structure": "a measured one from the Crystallography Open Database"}, "values": {"host_band_gap_eV": 9.53, "stable_charges": [1, 0, -1], "further_charges_may_be_stable": true, "transition_levels": [{"charges": "+1/0", "above_valence_band_eV": 2.23, "below_conduction_band_eV": 7.31}, {"charges": "0/-1", "above_valence_band_eV": 4.39, "below_conduction_band_eV": 5.14}]}, "ground_state": {"method": "r²SCAN+rVV10", "program": "our DFT code", "energy_above_hull_meV_per_atom": 0, "magnetic_order": "none"}, "notes_on_the_results": {"notes": ["As the Fermi level rises through the gap, the defect's charge goes from +1 to 0, then −1. (+1/0) lies 2.23 eV above the valence-band top and 7.31 eV below the conduction-band bottom. (0/−1) lies 4.39 eV above the valence-band top and 5.14 eV below the conduction-band bottom.", "Counting from the valence-band top, the study from r²SCAN+rVV10's energies, in HSE06's gap of 5.7 eV, has (0/−1) at 2.84 eV. That puts (0/−1) 2.83 eV below HSE06's conduction-band bottom. That study's energy at a charge of 0 isn't plain r²SCAN's, whose self-interaction tends to spread a carrier. The trapped hole's energy is taken from its orbital, as calculated in the same structure without that carrier.", "At a charge of −1, it has 6 F at 1.78 to 2.01 Å, where Sn had 6 F at 1.89 to 2.03 Å. At a charge of 0, with one unpaired electron and 96% of the atoms' spin on one F, it has 6 F at 1.76 to 2.06 Å, where Sn had 6 F at 1.89 to 2.03 Å, and lies 0.3 Å off the site. At a charge of +1, it has 4 F at 1.73 to 2.08 Å, where Sn had 6 F at 1.89 to 2.03 Å (of which 2 F are now 2.78 to 2.81 Å away), and lies 1.3 Å off the site, and one F atom has moved 1.3 Å off its site, and two F have formed a bond of 1.42 Å.", "At a charge of +1, DD-RSH-CAM leaves a force of 2.8 eV/Å, net of any in the perfect cell, on an atom, so that state might gain up to some tenths of an eV by relaxing. With self-interaction taken out, the study in r²SCAN traps a hole 2.84 eV from the valence-band top, at a charge of 0. Methods can differ by half an eV or more on such a carrier, even on one structure.", "No starting structure put a second hole into the first one's distortion, so a state with two may lie lower than any here, which would deepen its level or add one.", "In the study in r²SCAN, the last hole at a charge of +1 is bound hardly more deeply, if at all, than one that traps itself in the perfect crystal, which gains 1.52 eV with its self-interaction avoided. So it may belong or pass to the host, and that charge may not be stable. In our tests on seven alkali halides, DD-RSH-CAM's gap was within 0.45 eV of the measured one in five, and 0.8 and 1.3 eV too wide in the two fluorides. So this gap may be too wide, and levels may lie nearer one edge or both than is given.", "The remaining notes are on the crystal's structure and ground state.", "Learned potentials relaxed some other structures of this formula and put them higher, and DFT didn't calculate them, so one may still be lower."]}, "run_times": {"this_property": ["Our DFT code, r²SCAN DFPT permittivity and Born charges with their ground state (5 atoms, 128 k-points, further k-points of its own for the field's response): 8 s on 4 vCPUs (AMD EPYC).", "Our DFT code, RPA@r²SCAN dielectric matrix at one q-point with its ground state (5 atoms, 9 k-points, 568 empty bands, 150 eV screening cutoff): 5 s on 4 vCPUs (AMD EPYC).", "Our DFT code, DD-RSH-CAM single point (5 atoms, 75 k-points): 8 s on 16 vCPUs (AMD EPYC).", "Our DFT code, DD-RSH-CAM's screened stand-in single point with band energies (5 atoms, 75 k-points, bands at 1 k-point): 12 s on 16 vCPUs (AMD EPYC).", "Our DFT code, r²SCAN single point, 2 runs (5 atoms): 4 s (128 k-points) and 6 s (600 k-points) on 4 vCPUs (AMD EPYC).", "Our DFT code, r²SCAN single point with band energies, 3 runs (5 atoms): from 4 s (7×7×7 k-mesh, bands at 4 k-points) to 7 s (128 k-points, bands at 90 k-points) on 4 vCPUs (AMD EPYC), summing to 16 s.", "Our DFT code, HSE06 single point with band energies (5 atoms, 75 k-points, bands at 1 k-point): 8 s on 16 vCPUs (AMD EPYC).", "Our DFT code, r²SCAN DFPT Γ-point phonons, permittivity and Born charges with their ground state (5 atoms, 128 k-points, further k-points of its own for the field's response): 15 s on 4 vCPUs (AMD EPYC).", "pydefect, finite-size charge corrections, 16 runs: 2 to 4 s each on 4 vCPUs (AMD EPYC), summing to 45 s.", "Its runs, timed or not, include those on the perfect crystal, and the semilocal search for the defect's structures."]}}